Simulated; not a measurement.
{"formula": "Ni2Zn2Ga", "space_group": "C2/m", "property": "optical response and colour of a metal", "method": {"name": "r²SCAN", "program": "dft", "known_error": "In our tests on 21 metals, its reflectance near 633 nm missed the measured one by 4 percentage points in the median, but by 19 to 28 in copper, TiN and AuAl₂, and in an earlier test by 38 in VN."}, "notes": ["The spectrum is that of independent particles, without local fields or spin–orbit coupling. The free electrons' damping isn't calculated, but taken as 0.1 eV. The transitions between bands are smeared by 0.1 eV, and their lifetimes, which would smooth peaks and dips, are left out.", "A reflectance is a flat surface's at normal incidence, and the colour is that of its mirror reflection in daylight. They and ε are means over polarisations. The film is free-standing and has that mean ε, and the sunlight is AM1.5G. The sphere is far smaller than the wavelength, and a value for a range is a mean over photon energy. The dip is the lowest clear local minimum from 390 to 750 nm, and its place is only rough.", "The lowest plasmon is taken as the first energy at which ε₁ rises through zero with an ε₂ under 2, or under 5 if that zero is sharp. The strongest peak of energy loss can lie far higher. Over 8 eV ε₁ often grazes zero, so the plasmon can be many eV wide, and another zero could have counted. Its energy hasn't been tested against measurement."], "structure": {"cell": {"a": 7.348, "b": 3.837, "c": 5.262, "beta": 124.58}, "sites": [["Ni", "4i", 0.4033, 0, 0.1923], ["Zn", "4i", 0.1994, 0, 0.6148], ["Ga", "2a", 0, 0, 0]], "relaxed_in": "r²SCAN", "starting_structure": "a calculated one from the Alexandria database"}, "values": {"unscreened_plasma_energy_of_free_electrons_eV": 6.28, "least_unscreened_plasma_energy_over_polarisations_eV": 4.63, "polarisation_of_plasmon_and_onset": "in the direction in which the crystal conducts best", "lowest_plasmon_eV": 15.11, "interband_onset_eV": null, "reflectance_percent": {"450 nm": 44, "550 nm": 43, "633 nm": 51, "650 nm": 53}, "permittivity_at_633_nm": {"ε1": -2.6, "ε2": 12}, "dip_in_reflectance": {"wavelength_nm": 500, "reflectance_percent": 40}, "interband_ε2": {"0.5 eV": 21, "0.75 eV": 18, "1 eV": 23, "1.25 eV": 23, "1.5 eV": 18, "2 eV": 12, "3 eV": 14, "5 eV": 11}, "plasmonic_quality_−ε1/ε2_at_633_nm": 0.21, "colour_CIELAB": {"L*": 73, "a*": 6, "b*": 2, "C*": 6}, "sunlight_absorbed_by_an_opaque_piece_percent": 41, "daylight_through_a_10_nm_film_percent": 37, "width_of_hyperbolic_range_eV": 0.0, "absorption_of_a_small_sphere_in_water_um2_per_um3": {"400 to 700 nm": 17, "700 to 1350 nm": 5.9}, "mean_interband_ε2_from_800_to_2500_nm": 20}, "ground_state": {"method": "r²SCAN", "program": "dft", "energy_above_hull_meV_per_atom": 63, "magnetic_order": "none"}, "notes_on_the_results": {"notes": ["The free electrons' plasma energy is 6.28 eV (7.4 at 13° from a, 6.5 along b and 4.6 at 48° from c). The plasmon is given for light polarised in the direction in which the crystal conducts best. That polarisation's ε₁ first rises through zero at 2.37 eV, but with an ε₂ of 11 that is too damped to count as a plasmon. The lowest zero that is sharp, or has little loss, is the plasmon at 15.11 eV.", "Up to 8 eV, the mean ε₂ of the transitions between bands has local peaks of 24 at 1.1 eV and 15 at 3.6 eV. For light polarised in the direction in which the crystal conducts best, the ε₂ of the transitions between bands is already over 1 at 0.3 eV, the lowest energy that is looked at, so no onset is given. A clear window, in which it stays under 1 just above the plasmon, is looked for only where the plasmon lies under 5 eV.", "At 633 nm, by axis, ε is −5.5 + 12i at 9° from a, −3.1 + 12i along b and 0.89 + 12i nearly perpendicular to the ab plane. Depending on the polarisation, the reflectance runs from 44 to 57%, a contrast of 13 points.", "Between 0.5 and 5 eV, a small sphere of it in water absorbs with its most prominent peak at 2.28 eV, where its cross-section for each volume is 19 μm² per μm³ and ε is −1.4 + 11i for the polarisation that absorbs most. By 5 eV that cross-section has risen further, to 51. The sphere's plasmon needs ε₁ near −3.5 and a small ε₂.", "From 3.31 eV to 4.31 eV, ε₁ is negative for one polarisation and positive for another, and that is the widest of several such stretches. But to count as hyperbolic it has to be larger in size than ε₂ in both, and no such range is 0.05 eV wide. Within that stretch it comes nearest at 3.88 eV, where ε is −3.5 + 12i at 19° from a and 4.3 + 16i at 53° from c."]}, "run_times": {"this_property": ["r²SCAN single point with independent-particle optics (5 atoms, 968 k-points, 69 bands, k·p interpolation between the k-points): 92 s on 4 vCPUs (AMD EPYC)."]}}